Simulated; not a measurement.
{"film": "NiAl", "face": "NiAl(110)", "precursor": "Ni(EtCp)2", "co_reactants": ["Al(N(CH3)2)3", "H2"], "abbreviations": {"EtCpH": "1-ethylcyclopentadiene, C7H10", "EtCp": "ethylcyclopentadienyl, C7H9"}, "about": "A calculated cycle of thermal atomic layer deposition (ALD), in growth on one face of the film itself, so it says nothing of nucleation on another material. Its values are calculated, and use a measurement only where they say so. The precursor and the process may never have been tried, and volatility wasn't calculated. * marks an adsorbed species, (g) a gas and (s) a solid. Formulas show which atoms are joined, and no multiple bonds.", "caveat": "In rev-vdW-DF2's tests of this slab with Cl, CO and an adatom, a finer k-mesh than the energies' moved an energy of adsorption by up to 0.02 eV (1.2%), a wider cell (where the site was the same) by 0.01 eV (1.1%), and more held layers by 0.04 eV (2.9%), where the percentages are of those energies' mean size.", "series": ["Thermal ALD on NiAl(110) with Al(N(CH3)2)3 and then H2, in which the metal's precursor changes", "Thermal ALD on NiAl(110) from Ni(EtCp)2, in which the co-reactant changes", "Thermal ALD from Ni(EtCp)2 and Al(N(CH3)2)3 and then H2, in which the film or its face changes"], "conditions": "Ni(EtCp)2 at 10 Pa for 2 s, then Al(N(CH3)2)3 at 100 Pa for 10 s, then H2 at 100 Pa for 10 s, each followed by 5 s in vacuum. Single Al(N(CH3)2)3 units are in equilibrium with larger molecules, which are taken to land as such units with no barrier.", "method": {"slab": "The slab was cut from the crystal at rev-vdW-DF2's lattice (a = 2.881 Å), and is 6.2 Å thick, with its lowest 50% of atoms held and Al and Ni outermost. In rev-vdW-DF2 it had the lowest surface energy of 8 endings of 5 low-index faces that aren't polar, each in its smallest cell, at chemical potentials midway between those of the film's equilibria with its two neighbouring solids.", "dft": "Plane-wave PAW DFT in our DFT code. Each adsorbed fragment and each step was calculated alone on a slab about 11 to 14 Å wide. Learned potentials proposed poses and paths, and rev-vdW-DF2 gave the structures and the adsorbates' harmonic vibrations. r²SCAN+rVV10, optB88-vdW and RPBE are single points on those. optB88-vdW is close kin to rev-vdW-DF2, so their agreement shows little. RPBE has no dispersion, and can leave a molecule unbound on those structures, which acts as a false barrier to its landing, so its kinetics means little for bulky precursors.", "network": "The steps were listed by rule: the loss of each ligand, the scissions of small fragments, chosen transfers of H and of ligands, and the ways to volatile products. A step outside that list may be faster. A metal complex or silane that any of our cycles doses is taken only in the pose in which it lands, even where a step makes it on the face. Some have a form that is lower by 0.2 to about 2 eV, so such a step can be far too slow. A larger ligand breaks down only by the one or two routes that a rough search with the learned potential PET-MAD found easiest, and takes H in one order. That choice matters: for one Ru precursor, adding other cycles' carbon fragments cut the growth 7 to 600 times, and the precursor's own deposition thousands of times. The co-reactant by itself runs on all this cycle's steps, which depend on the precursor's ligands, so its own deposit, and whether growth counts as self-limited, can differ greatly between cycles on one face.", "rates": "Harmonic transition-state theory, on the adsorbates' own modes less a saddle's lowest, with those under 50 cm⁻¹ raised to that, and ideal gases with their full entropy. There's no tunnelling, and equivalent paths count once. Diffusion and a molecule's landing in its adsorbed state are assumed to have no barrier. An atom joins or leaves a solid, with no barrier, as a bare adatom. On a flat face a lone one usually lies well above the solid, so the last ligand may leave more easily at a real step or island. A metal atom can also do so with one of the face's O, as at a kink, and in a further run with one halogen. Either can give etching, which may or may not be real. Where DFT's layers of a compound film's own elements, or of Al or Zn, gather into islands, atoms also pass straight between those and the solids, which can speed etching as well as growth, though a step's values are a lone adatom's. Other atoms first have to leave theirs.", "simulation": "Our own mean-field rate equations, with 15 sites a nm² and nothing fitted to measurements, ran from the clean face for up to 100 cycles. Residues can go on building up for thousands, so even a growth that isn't marked as still changing may later fall, or stop. By-products never return, one with a metal, Si or B but no C or H leaves no faster than its vapour pressure in that functional allows (where it isn't also a reactant, and the calculated solids and 100 Pa of O2 can make it up; RPBE's is often many powers of ten above the others', and can give false etching), and the face keeps its structure. In a cycle, residues stay on top and block the face, and a solid that their chemical potentials favour is only noted. The precursor was also run by itself, on the steps that all its cycles on this face share, and once more with its metal's carbides, nitrides, oxides and phosphides free to grow and one atomic layer of the film within reach. Any carbon of its own can also become graphite, with no barrier, in a third such run, and in no other. In those three its own O, and its N except on a nitride, are crowded as its other fragments are. No other solid has a surface of its own, so the model can miss the growth of an oxide that ends a real window. The cycles ended sooner only where they repeated exactly, or were very slow to integrate. Any others are marked as still changing if their deposit varied by over 5% plus 0.005 atoms a nm² in the last 30, unless they swing. A swing's mean can depend on the time steps. The metal and each calculated compound of the film's two elements can grow, with no barrier to nucleation or to mixing, though a bare metal atom reaches a compound only through its pure solid, and one atomic layer of the earlier film can react in each cycle, or in the whole of a reactant's run by itself. Many windows rest on that depth. Bare foreign adatoms that are under 1e-20 a site name no solid, unless the face also holds islands of them, or bare carbon chains.", "crowding": "A fragment's binding weakens as in DFT's layers of it, or of one with the same two or more atoms other than H, and steeply beyond the densest, which a small cell can make too sharp for a large ligand. Any other, and NH3, is raised by the layer's spreading pressure times its van der Waals footprint, and if it's volatile by at most its binding. Any attraction in DFT's layers is left out, unless single atoms gather into islands. A gas with a calculated vapour pressure counts as volatile above 1e-4 Pa, a sharp switch that can itself start or stop the growth. Only this cycle's own layers lend their curves, so another cycle on this face may crowd the same fragment differently. A molecule that may lie on top of the layer takes almost no room, so one that evaporates slowly can pile up past a layer. A metal complex's saddle is raised as its reactants are, and any other by the mean of its two sides. There are no hydrogen bonds between unlike species, so NH3 and H2O are hindered too much. In 5678 of our rev-vdW-DF2 calculations of a fragment or a saddle in a layer of another, made after this rule was chosen, the mean rise was 0.52 eV, and 0.80 eV by this rule, whose mean error was 0.50 eV (77% of the rises' mean size). 40% of those layers were of O, CO, Cl or F, and 75% on pure metals. A full layer can jam, since a step's products need their whole size in it, which can give a false lack of growth. Growth can be very sensitive to those sizes: making one residue 7% smaller cut one cycle's a hundredfold, and giving fragments that differ only in H their own sizes, in place of one, moved some onsets by over 200 K, in several functionals alike. The model also assumes that H crowds only H, that bare metal atoms crowd only each other, that a co-reactant's own O, N, halogen, Si, B, Al or Zn species crowd only each other (but for O beside a halide or oxide precursor), and that all the rest crowd each other. In DFT's layers those groups do crowd each other. The assumption stands in for a real layer's defects and for reactions on top of it, so the groups' amounts can add up to more than a real face holds. One further run has a single group. Where a layer was calculated in two cells, and its lone fragment binds more strongly in the wider one than in the narrower, that gain is left out, as is any smaller repulsion."}, "checks_against_measurements": ["This model missed our pass mark against published processes (70% of each outcome right, and temperatures within 50 K, better than guessing their median and 75% in order). So did an earlier version, whose cases guided its changes. It ran at its own doses, on flat faces, and is fitted to no case, but wasn't built blind to any. Growth counted, self-limited or not, at any temperature that the paper tried, unless one foreign solid stayed favoured. The figures are rev-vdW-DF2's. Its new cases are too few for a pass. Of 6 processes that grew the metal, it grew it in 3, but all of those are just old cases with one more dose. In 6 that grew an oxide or a nitride, it grew no metal, but nothing else either. For 7 precursors, its temperatures of decomposition were a mean 219 K from the published ones (42% of the absolute temperature; +162 K with its sign), or 120 K (23%; +40 K) if their carbon can become graphite, against 85 K for guessing their median. Many of the published ones are only upper bounds, and one is disputed. On the old cases, which are no test of the changes, it grew the metal in 19 of the 24 that did (RPBE in 4, and rev-vdW-DF2 in 2 if every adsorbate crowds every other), and wrongly in 3 of the 11 that didn't. It was off by 78 K (16%; +58 K) in 18 lowest reported temperatures of growth, against 47 K for guessing, and by 267 K (50%; +255 K) in 8 of decomposition, or 126 K (24%; +37 K) with graphite, against 86 K. Temperatures outside 50 to 650 °C count as those ends, and without graphite 9 of the 15 precursors didn't decompose below 650 °C. Most of the processes that grew the metal burn the ligands of Ru, Rh or Ir, and none confirms the model's growth from a chloride, or of a silicide or an aluminide.", "Against the tabulated enthalpies of 26 whole reactions of 12 precursors (halides, carbonyls and RuO₄), for each molecule of precursor, the mean absolute error was 1.57 eV (47% of the mean size) in rev-vdW-DF2, 1.59 (47%) in r²SCAN+rVV10, 1.94 (57%) in optB88-vdW and 1.76 (52%) in RPBE. Every one was too far uphill in every method, so the methods' spread doesn't show this error. VASP repeated three of them in all but RPBE, and was a further 0.05 to 0.36 eV uphill (2% to 13% of the error). In rev-vdW-DF2, 93 differences between them of over 0.3 eV (5.1 on average) were 15% off, and 95% had the right sign. So rev-vdW-DF2 missed our pass mark (0.5 eV and 15%). For 3 that burn two precursors' ligands, the mean absolute error was 5.53 eV (8.9% of the mean size) in rev-vdW-DF2, 4.46 (7.1%) in r²SCAN+rVV10, 5.67 (9.1%) in optB88-vdW and 4.88 (7.8%) in RPBE. So rev-vdW-DF2 missed our pass mark (the same).", "Against 15 barriers of small molecules on Ru, Rh, Ir and NiAl, derived from measurements (three are those of functionals that match molecular beams, one of them RPBE), the mean absolute error was 0.41 eV (46% of the mean size) in rev-vdW-DF2, 0.50 (55%) in r²SCAN+rVV10, 0.35 (39%) in optB88-vdW and 0.16 (18%) in RPBE. On average rev-vdW-DF2 put the 7 from the gas 0.56 eV (77%) too low, the 5 splittings on the surface 0.29 eV (31%) too low and the 3 recombinations 0.28 eV (22%) too high. In rev-vdW-DF2, 29 differences between them of over 0.2 eV (0.87 on average) were 58% off, and 86% had the right sign. So rev-vdW-DF2 missed our pass mark (0.2 eV and 25%, with differences under 50% off and 85% right in sign). RPBE met it. Trends between faces are barely tested. No measured case had a halogen, a precursor or a large ligand, or was on Mo or a silicide.", "Against 9 binding energies of H, O and small molecules on Ru, Rh and Ir, derived from measurements, the mean absolute error was 0.33 eV (29% of the mean size) in rev-vdW-DF2, 0.49 (43%) in r²SCAN+rVV10, 0.33 (29%) in optB88-vdW and 0.29 (25%) in RPBE. In rev-vdW-DF2, all of them were too strong. RPBE's error is mostly that of NH₃ and two alkanes, which it binds too weakly or not at all. In rev-vdW-DF2, 7 differences between them of over 0.2 eV (0.61 on average) were 25% off, and 100% had the right sign. So rev-vdW-DF2 missed our pass mark (0.2 eV and 25%, with differences under 50% off and 85% right in sign). Trends between faces are barely tested. No measured case had a halogen, a precursor or a large ligand, or was on Mo or a compound."], "this_network": {"fragments": 85, "steps": {"with a saddle": 117, "with no saddle on their lowest proposed path": 4, "with an estimated top": 2}, "layers": 15}, "how_steps_are_given": "Each functional's list is the reaction energy and the barrier (electronic, in eV), and log10 of the rate constant per second at 200, 300 and 400 °C. All are for the bare face, and count from reactants that lie apart, so crowding changes them. A rate is the constant times each reactant's coverage, and a landing's is for one site at its dose's pressure. The bonds and the prefactor are rev-vdW-DF2's, and the prefactor goes with the electronic barrier at 300 °C. The lists of fastest steps rank only scissions, chosen transfers and desorption, and not additions or most other reverse steps, which may be faster.", "cycle": {"simulation": "rev-vdW-DF2's at 225 °C", "outcome": "unlimited growth, off the film's composition, with solid AlN favoured", "its last cycle's balance for each Ni atom, to two figures, without traces but with side reactions, which an endless supply of gas can make huge": "Ni(EtCp)2(g) + 0.3 [Al(N(CH3)2)3]2(g) + 14 Al(N(CH3)2)3(g) → 0.019 Ni2Al3(s) + 0.95 NiAl3(s) + 9 Al(s) + 0.63 Al(EtCp)(g) + 1.6 AlH(N(CH3)2)2(g) + 1.6 cyclo[C(CHCH3)CHCHCHCH](g) + 1.1 HN(CH3)2(g) + 33 CH3NCH2(g) + 1.9 C2H4(g) + 5.4 HCN(g) + 24 H2(g) + 0.2 CH4(g)", "route": "One closed route along that cycle's net flows, for one unit of NiAl3. Others run beside it, so its net reaction needn't be the balance. On balance this route takes up no H2.", "net": {"reaction": "Ni(EtCp)2(g) + 3 Al(N(CH3)2)3(g) → NiAl3(s) + 2 cyclo[C(CHCH3)CHCHCHCH](g) + 9 CH3NCH2(g) + 11/2 H2(g)", "electronic energy, and free energy at 200, 300 and 400 °C with each gas at 1 bar, in eV": {"rev-vdW-DF2": [12.81, 2.01, 0.14, -1.73], "r²SCAN+rVV10": [14.69, 3.89, 2.03, 0.15], "optB88-vdW": [13.2, 2.4, 0.54, -1.33], "RPBE": [9.97, -0.83, -2.69, -4.56]}, "agreement": "The functionals disagree on the sign at 300 °C, where they differ by up to 4.72 eV, or 350% of its mean size.", "by_other_methods": {"about": "Enthalpy at 298 K, partly from measurement. The gases and the solid's free atoms are in each method, in Gaussians, with rev-vdW-DF2's vibrations. The atoms condense by their elements' measured enthalpies of sublimation (CRC Handbook, 2000), and a compound forms from its elements in rev-vdW-DF2. It has no spin–orbit coupling, whose lowering of a heavy atom would put deposition further downhill. No rate or simulation uses it. Against the tabulated enthalpies of 12 reductions of gaseous halides and oxides by H₂, the mean absolute error was 0.46 eV (20% of the mean size) in ωB97M-V, 0.55 (23%) in ωB97M(2) and 0.35 (15%) in CCSD(T). So ωB97M-V missed our pass mark (0.5 eV and 15%). On the 26 reactions by which the slabs' methods were checked, the mean absolute error was 0.72 eV (21% of the mean size) in ωB97M-V, 0.85 (25%) in ωB97M(2) and 0.32 (9.4%) in CCSD(T). On the 3 that burn ligands, the mean absolute error was 1.68 eV (2.7% of the mean size) in ωB97M-V, 1.68 (2.7%) in ωB97M(2) and 0.32 (2.1%) in CCSD(T) (on the 1 that gave a value). No scored case had Rh or Ir. The double hybrid ωB97M(2) can break down on Ni and Co complexes: it gives 4.0 eV for Ni(CO)4 → Ni + 4 CO, over twice CCSD(T)'s 1.9. No scored case had Co.", "enthalpy_at_25_°C_eV": {"ωB97M-V": 12.69, "ωB97M(2)": 13.48}}}, "doses": [{"dose": "Ni(EtCp)2", "sum": "Ni(EtCp)2(g) → Ni(EtCp)* + cyclo[C(CHCH3)CHCHCHCH](g) + 1/2 H2(g)", "steps": [{"step": "Ni(EtCp)2(g) → Ni(EtCp)2*", "rev-vdW-DF2": [-1.04, 0.0, 3.7, 3.7, 3.6], "r²SCAN+rVV10": [-1.03, 0.0, 3.7, 3.7, 3.6], "optB88-vdW": [-1.14, 0.0, 3.7, 3.7, 3.6], "RPBE": [0.18, 0.18, -4.7, -4.2, -3.8]}, {"step": "Ni(EtCp)2* → Ni(EtCp)* + (EtCp)*", "rev-vdW-DF2": [-1.71, 0.75, 5.7, 6.9, 7.8], "r²SCAN+rVV10": [-1.71, 0.88, 4.4, 5.8, 6.9], "optB88-vdW": [-1.54, 0.78, 5.4, 6.7, 7.6], "RPBE": [-0.74, 1.16, 1.4, 3.3, 4.7], "bonds_at_the_saddle": "Ni–C 2.02 Å", "log10_prefactor": 13.6}, {"step": "(EtCp)* → cyclo[C(CHCH3)CHCHCHCH]* + H*", "rev-vdW-DF2": [0.2, 0.8, 5.9, 7.1, 8.0], "r²SCAN+rVV10": [0.15, 0.82, 5.8, 7.0, 7.9], "optB88-vdW": [0.2, 0.84, 5.5, 6.8, 7.7], "RPBE": [0.45, 0.95, 4.4, 5.9, 6.9], "bonds_at_the_saddle": "C–H 1.78 Å", "log10_prefactor": 14.2}, {"step": "cyclo[C(CHCH3)CHCHCHCH]* → cyclo[C(CHCH3)CHCHCHCH](g)", "rev-vdW-DF2": [1.34, 1.34, 4.6, 7.0, 8.7], "r²SCAN+rVV10": [1.61, 1.61, 1.7, 4.6, 6.7], "optB88-vdW": [1.26, 1.26, 5.5, 7.8, 9.3], "RPBE": [-0.28, 0.0, 13.0, 13.1, 13.1], "log10_prefactor": 18.8}, {"step": "2 H* → H2*", "times": "1/2", "note": "Its top is the highest of several saddles.", "rev-vdW-DF2": [0.57, 0.78, 5.4, 6.9, 7.9], "r²SCAN+rVV10": [0.86, 0.87, 4.4, 6.1, 7.3], "optB88-vdW": [0.44, 0.78, 5.5, 7.0, 8.0], "RPBE": [0.36, 0.74, 5.8, 7.3, 8.3], "bonds_at_the_saddle": "H–H 1.26 Å", "log10_prefactor": 13.8}, {"step": "H2* → H2(g)", "times": "1/2", "rev-vdW-DF2": [0.04, 0.04, 11.8, 11.7, 11.6], "r²SCAN+rVV10": [0.04, 0.04, 11.8, 11.7, 11.6], "optB88-vdW": [0.05, 0.05, 11.6, 11.6, 11.5], "RPBE": [-0.01, 0.0, 12.3, 12.1, 11.9], "log10_prefactor": 12.0}]}, {"dose": "Al(N(CH3)2)3", "sum": "3 Al(N(CH3)2)3(g) + Ni(EtCp)* → NiAl3(s) + cyclo[C(CHCH3)CHCHCHCH](g) + 9 CH3NCH2(g) + 5 H2(g)", "steps": [{"step": "Al(N(CH3)2)3(g) → Al(N(CH3)2)3*", "times": "3", "rev-vdW-DF2": [-2.57, 0.0, 1.7, 3.3, 4.4], "r²SCAN+rVV10": [-2.76, 0.0, 0.6, 2.4, 3.6], "optB88-vdW": [-2.69, 0.0, 1.0, 2.7, 3.9], "RPBE": [-0.75, 0.0, 4.8, 4.5, 3.7]}, {"step": "Al(N(CH3)2)3* → Al(N(CH3)2)2* + N(CH3)2*", "times": "3", "rev-vdW-DF2": [0.36, 0.69, 6.1, 7.3, 8.2], "r²SCAN+rVV10": [0.35, 0.75, 5.5, 6.8, 7.8], "optB88-vdW": [0.44, 0.71, 5.8, 7.1, 8.0], "RPBE": [0.41, 0.64, 6.6, 7.7, 8.6], "bonds_at_the_saddle": "Al–N 2.85 Å", "log10_prefactor": 13.4}, {"step": "Ni(EtCp)* → Ni(cyclo[C(CHCH3)CHCHCHCH])* + H*", "rev-vdW-DF2": [0.62, 1.03, 3.7, 5.3, 6.5], "r²SCAN+rVV10": [0.63, 1.07, 3.3, 5.0, 6.2], "optB88-vdW": [0.64, 1.06, 3.3, 5.0, 6.2], "RPBE": [0.87, 1.18, 2.1, 3.9, 5.3], "bonds_at_the_saddle": "C–H 1.90 Å", "log10_prefactor": 14.4}, {"step": "Ni(cyclo[C(CHCH3)CHCHCHCH])* → Ni* + cyclo[C(CHCH3)CHCHCHCH]*", "note": "Its top is the highest of several saddles.", "rev-vdW-DF2": [1.04, 1.35, -1.0, 1.4, 3.2], "r²SCAN+rVV10": [1.09, 1.43, -1.9, 0.7, 2.6], "optB88-vdW": [1.11, 1.43, -1.8, 0.8, 2.6], "RPBE": [1.38, 1.69, -4.6, -1.5, 0.6], "bonds_at_the_saddle": "Ni–C 2.83 Å", "log10_prefactor": 13.3}, {"step": "Al(N(CH3)2)2* → Al(N(CH3)2)* + N(CH3)2*", "times": "3", "rev-vdW-DF2": [0.81, 1.09, 2.5, 4.5, 5.9], "r²SCAN+rVV10": [0.84, 1.1, 2.4, 4.4, 5.8], "optB88-vdW": [0.83, 1.11, 2.3, 4.3, 5.7], "RPBE": [0.53, 0.93, 4.3, 5.9, 7.1], "bonds_at_the_saddle": "Al–N 2.89 Å", "log10_prefactor": 14.1}, {"step": "cyclo[C(CHCH3)CHCHCHCH]* → cyclo[C(CHCH3)CHCHCHCH](g)", "values": "as above"}, {"step": "Al(N(CH3)2)* → Al* + N(CH3)2*", "times": "3", "rev-vdW-DF2": [1.0, 1.24, -0.8, 1.5, 3.1], "r²SCAN+rVV10": [1.23, 1.51, -3.6, -0.9, 1.0], "optB88-vdW": [0.96, 1.19, -0.3, 1.9, 3.4], "RPBE": [1.53, 1.66, -5.3, -2.3, -0.1], "bonds_at_the_saddle": "Al–N 4.00 Å", "log10_prefactor": 12.4}, {"step": "N(CH3)2* → CH3NCH2* + H*", "times": "9", "rev-vdW-DF2": [0.19, 0.82, 5.2, 6.5, 7.4], "r²SCAN+rVV10": [0.04, 0.73, 6.2, 7.3, 8.1], "optB88-vdW": [0.27, 0.93, 4.0, 5.5, 6.6], "RPBE": [0.37, 0.99, 3.4, 5.0, 6.2], "bonds_at_the_saddle": "C–H 1.56 Å", "log10_prefactor": 13.7}, {"step": "CH3NCH2* → CH3NCH2(g)", "times": "9", "rev-vdW-DF2": [1.15, 1.15, 6.4, 8.4, 9.7], "r²SCAN+rVV10": [1.3, 1.3, 4.7, 7.0, 8.6], "optB88-vdW": [1.18, 1.18, 6.0, 8.1, 9.5], "RPBE": [0.16, 0.16, 13.0, 13.1, 13.1], "log10_prefactor": 18.4}, {"step": "2 H* → H2*", "times": "5", "values": "as above"}, {"step": "H2* → H2(g)", "times": "5", "values": "as above"}, {"step": "Ni* → Ni(s)", "reaction_energy_eV": {"rev-vdW-DF2": -0.96, "r²SCAN+rVV10": -1.2, "optB88-vdW": -0.92, "RPBE": -0.87}}, {"step": "1/3 Ni(s) + Al* → 1/3 NiAl3(s)", "times": "3", "reaction_energy_eV": {"rev-vdW-DF2": -0.74, "r²SCAN+rVV10": -0.82, "optB88-vdW": -0.7, "RPBE": -0.86}}]}]}, "competing_reactions": {"fastest_steps_of_each_reactant_and_ligand": {"Ni(EtCp)2*": [{"step": "Ni(EtCp)2* → Ni(EtCp)2(g)", "rev-vdW-DF2": [1.04, 1.04, 8.6, 10.3, 11.5], "r²SCAN+rVV10": [1.03, 1.03, 8.7, 10.4, 11.6], "optB88-vdW": [1.14, 1.14, 7.5, 9.4, 10.7], "RPBE": [-0.18, 0.0, 13.0, 13.1, 13.1], "log10_prefactor": 19.4}, {"step": "Ni(EtCp)2* → Ni(EtCp)* + (EtCp)*", "values": "as above"}, {"step": "Ni(EtCp)2* → Ni(cyclo[C(CHCH3)CHCHCHCH])(EtCp)* + H*", "rev-vdW-DF2": [-0.38, 0.87, 4.8, 6.1, 7.0], "r²SCAN+rVV10": [-0.43, 1.11, 2.2, 4.0, 5.2], "optB88-vdW": [-0.17, 0.95, 3.9, 5.4, 6.4], "RPBE": [1.04, 1.22, 1.0, 3.0, 4.4], "bonds_at_the_saddle": "C–H 1.79 Å", "log10_prefactor": 13.7}], "Al(N(CH3)2)3*": [{"step": "Al(N(CH3)2)3* → Al(N(CH3)2)2* + N(CH3)2*", "values": "as above"}, {"step": "Al(N(CH3)2)3* → Al(N(CH3)2)3(g)", "rev-vdW-DF2": [2.57, 2.57, -7.3, -2.6, 0.6], "r²SCAN+rVV10": [2.76, 2.76, -9.3, -4.3, -0.9], "optB88-vdW": [2.69, 2.69, -8.6, -3.7, -0.4], "RPBE": [0.75, 0.75, 12.1, 13.1, 13.1], "log10_prefactor": 19.9}], "H2*": [{"step": "H2* → H2(g)", "values": "as above"}, {"step": "H2* → 2 H*", "note": "Its top is the highest of several saddles.", "rev-vdW-DF2": [-0.57, 0.21, 8.8, 9.0, 9.2], "r²SCAN+rVV10": [-0.86, 0.01, 10.9, 10.8, 10.7], "optB88-vdW": [-0.44, 0.33, 7.5, 8.0, 8.3], "RPBE": [-0.36, 0.38, 6.9, 7.5, 7.9], "bonds_at_the_saddle": "H–H 1.26 Å", "log10_prefactor": 10.9}], "(EtCp)*": [{"step": "(EtCp)* → cyclo[C(CHCH3)CHCHCHCH]* + H*", "values": "as above"}], "N(CH3)2*": [{"step": "N(CH3)2* → CH3NCH2* + H*", "values": "as above"}]}, "the_precursor_alone": {"about": "One dose and purge of the precursor on the clean face at 400 °C, in rev-vdW-DF2's simulation.", "gases_given_off_less_taken_up_per_nm2": {"cyclo[C(CHCH3)CHCHCHCH](g)": 50, "H2(g)": 26, "Ni(EtCp)2(g)": -25, "EtCpH(g)": 0.0077}, "left_on_each_nm2": {"Ni*": 1.7, "C2*": 0.15, "C*": 0.11, "CCCHCHCC*": 0.056}, "one_of_its_routes": "Ni(EtCp)2(g) → Ni(s) + 2 cyclo[C(CHCH3)CHCHCHCH](g) + H2(g)", "steps": [{"step": "Ni(EtCp)2(g) → Ni(EtCp)2*", "values": "as above"}, {"step": "Ni(EtCp)2* → Ni(EtCp)* + (EtCp)*", "values": "as above"}, {"step": "Ni(EtCp)* → Ni(cyclo[C(CHCH3)CHCHCHCH])* + H*", "values": "as above"}, {"step": "Ni(cyclo[C(CHCH3)CHCHCHCH])* → Ni* + cyclo[C(CHCH3)CHCHCHCH]*", "values": "as above"}, {"step": "(EtCp)* → cyclo[C(CHCH3)CHCHCHCH]* + H*", "values": "as above"}, {"step": "cyclo[C(CHCH3)CHCHCHCH]* → cyclo[C(CHCH3)CHCHCHCH](g)", "times": "2", "values": "as above"}, {"step": "2 H* → H2*", "values": "as above"}, {"step": "H2* → H2(g)", "values": "as above"}, {"step": "Ni* → Ni(s)", "values": "as above"}]}, "by_thermodynamics": {"about": "Each reactant's most favourable overall reaction by itself or with the film, whatever its rate, among the calculated solids and this network's gases, by rev-vdW-DF2's free energy at 300 °C.", "Ni(EtCp)2": {"reaction": "3/2 NiAl(s) + Ni(EtCp)2(g) → 1/2 Ni5Al3(s) + 19/2 C(s) + 9/2 CH4(g)", "electronic energy, and free energy at 200, 300 and 400 °C with each gas at 1 bar, in eV": {"rev-vdW-DF2": [-6.07, -8.1, -8.47, -8.82], "r²SCAN+rVV10": [-5.8, -7.83, -8.2, -8.55], "optB88-vdW": [-6.22, -8.25, -8.62, -8.97], "RPBE": [-5.11, -7.14, -7.51, -7.86]}, "agreement": "The functionals agree on the sign at 300 °C, where they differ by up to 1.11 eV, or 14% of its mean size."}, "Al(N(CH3)2)3": {"reaction": "10 NiAl(s) + [Al(N(CH3)2)3]2(g) → 2 Ni5Al3(s) + 6 AlN(s) + 3 C(s) + 9 CH4(g)", "electronic energy, and free energy at 200, 300 and 400 °C with each gas at 1 bar, in eV": {"rev-vdW-DF2": [-14.63, -19.82, -20.74, -21.63], "r²SCAN+rVV10": [-15.45, -20.65, -21.56, -22.46], "optB88-vdW": [-15.64, -20.83, -21.74, -22.64], "RPBE": [-13.9, -19.09, -20.0, -20.9]}, "agreement": "The functionals agree on the sign at 300 °C, where they differ by up to 1.74 eV, or 8% of its mean size."}, "H2": "none"}, "decomposition_in_the_gas": {"method": "Single points in Gaussian bases in our DFT code, on PBE0-D3(BJ) structures, for the single steps that a search with the learned potential OrbMol-v2 found likeliest. Saddles have transition-state theory's rates, and bonds that break without one a ceiling, from rejoining at every collision. The rates are for 10 Pa of the vapour in 100 Pa of N2, and are forward ones alone, so less is lost where the products rejoin. Surfaces, chains and routes of several steps aren't counted, and can be far faster. Against 5 measured rates of silanes' and aluminium alkyls' eliminations at high pressure, the rates were off by a mean factor of 18.1 in ωB97M-V, 19.8 in PBE0-D3(BJ) and 86.0 in r²SCAN-D4. As free-energy barriers, in ωB97M-V, 8 differences between them of over 0.2 eV (0.68 on average) were 29% off, and 100% had the right sign. So ωB97M-V missed our pass mark (tenfold, with differences under 50% off and 85% right in sign). No transition metal's rate was checked, nor the slowing at low pressure. These rates aren't in the simulation.", "Ni(EtCp)2": {"fastest_at_400_°C": "Ni(EtCp)2 → NiH(EtCp) + cyclo[C(CHCH3)CHCHCHCH]", "log10 of a ceiling on the calculated channels' forward rate per second at 200, 300 and 400 °C": {"ωB97M-V": [-12.8, -8.1, -4.6], "PBE0-D3(BJ)": [-11.4, -7.0, -3.7], "r²SCAN-D4": [-8.5, -4.0, -0.8], "ωB97M(2)": [-11.2, -6.0, -2.4]}}, "Al(N(CH3)2)3": {"fastest_at_400_°C": "Al(N(CH3)2)3 → AlH(N(CH3)2)2 + CH3NCH2", "doubts": ["These are the rates of the route through single Al(N(CH3)2)3 alone, and neither the vapour's rate nor a ceiling on it: at 300 °C it's mostly oligomers, which may decompose far faster by themselves.", "Some of these results are doubtful; see the notes after them."], "log10 of the calculated channels' forward rate per second at 200, 300 and 400 °C": {"ωB97M-V": [-10.5, -5.0, -1.2], "PBE0-D3(BJ)": [-9.6, -4.3, -0.5], "r²SCAN-D4": [-8.3, -3.2, 0.4], "ωB97M(2)": [-10.5, -5.0, -1.2], "CCSD(T)": [-10.8, -5.3, -1.4]}, "notes_on_the_results": {"doubts": ["The splitting of Al2(N(CH3)2)6 isn't counted as decomposition. In ωB97M-V, under 0.1% of the formula units in 10 Pa are single Al(N(CH3)2)3 at 100 °C, and 16.8% at 400 °C. The total lacks their reactions with each other, and the oligomers' own channels."]}}, "H2": {"fastest_at_400_°C": "H2 → 2 H", "log10 of a ceiling on the calculated channels' forward rate per second at 200, 300 and 400 °C": {"ωB97M-V": [-39.8, -31.6, -25.8], "PBE0-D3(BJ)": [-38.0, -30.1, -24.5], "r²SCAN-D4": [-39.4, -31.3, -25.6], "ωB97M(2)": [-39.8, -31.6, -25.8], "CCSD(T)": [-40.2, -31.9, -26.1]}}}}, "simulated_growth": {"about": "Simulated every 25 °C. Growth is the metal's atoms a nm² in the last cycle, and counts from 0.15. It's unlimited, as in chemical vapour deposition, if it's over 30 or if a dose of the precursor by itself still deposits over a quarter as much after 200 to 1,900 s of it, on the shared steps, which lack any traps or routes that this cycle's add. That deposit may then still be changing, by tenfold or more. What one reactant deposits otherwise is named at about that share, and etching is a net loss of the metal. Such rates assume an endless supply of gas. Self-limited growth needn't be saturated, since the cycle may clear the residues that stop a reactant by itself. A window is where growth is self-limited, the metal's share of the deposit is within 9 at.% of the film's, the precursor doesn't go on depositing with its residues, and no foreign solid is named. One is named only if it's favoured at the end of every dose (in unlimited growth, of the precursor's), among the elements and the incomplete set of compounds, nearly all binary, that were calculated. The face also has to hold over one atom a nm² of each of its foreign elements, even if only in whole ligands, so a solid may be favoured within a window too. Of several, the one that gains most for each of its atoms is named, though another may be more stable. Where the cycles swing, and no solid passes that test in all of them, one that passes it in over half of them is named. Wherever growth passed those tests as self-limited, up to five cycles were also run with the precursor's dose 100 times as long, and likewise with that of any co-reactant with Al or Zn. The precursor's part of a deposit is its metal, and that co-reactant's is all the rest. Unless that part was then under 4.5 atoms a nm², or under 7.5 times the usual growth, whole runs followed with the dose 10 and 100 times as long, and one that swings gives its mean. A rise from one length to the next is steep if each usual dose's length adds over 0.15 atoms a nm², and over a quarter of the usual growth. Growth doesn't count as self-limited where that part passes 45 atoms a nm² (80 for the precursor on a metal, with a co-reactant of Si or B, or with one of Al or Zn where the precursor alone deposits under 0.15) with or after a steep rise, even if it then levels off. Where the hundredfold dose gave under 45, but over 13.5 and over 22.5 times the usual growth, a dose 1,000 times as long was run too, which counts only if its own rise is steep. All those runs start from the clean face, which a longer dose can poison sooner, so a rise can be missed. The amounts are given up to 400 °C, and not for the further runs. All four functionals put every checked deposition from a halide, a carbonyl or RuO4 too far uphill, by about half of its enthalpy's mean size, so a lack of growth, or etching, may be false even where they agree.", "doubt": "Any metal from the precursor by itself grows at this compound face's rates, though it would soon cover the face, so such growth may be false. The precursor's carbon has no sink in the model's main runs, so any that stays shuts the face, and limits the growth by assumption. A lack of deposition by the precursor alone, or a window's upper end, is therefore no sign that it's stable. In the other limit, if its carbon can also become graphite with no barrier, which may be too easy, the precursor alone first goes on depositing at 225 °C in rev-vdW-DF2. Only bare C atoms and chains become graphite, so any other fragments can jam the face, and delay that by over 100 K. At 350 °C in rev-vdW-DF2 the cycles don't settle, but swing, and their mean is given. Such swings need the model's uniform layer, and may not be real.", "rev-vdW-DF2": {"outcomes": {"50 to 175 °C": "no growth of NiAl, with solid AlN favoured", "200 °C": "the cycles deposit an excess of the co-reactant's metal, with solid AlN favoured", "225 to 250 °C": "unlimited growth, off the film's composition, with solid AlN favoured", "275 °C": "the cycles deposit an excess of the co-reactant's metal, off the film's composition, with solid AlN favoured", "300 °C": "the cycles deposit an excess of the co-reactant's metal, off the film's composition, with solid C favoured", "325 °C": "unlimited growth, off the film's composition, with solid C favoured", "350 °C": "the cycles deposit an excess of the co-reactant's metal, with solid Al4C3 favoured; the precursor by itself deposits more if its residues can form Ni3C (which is unstable to its elements at 300 °C, and so stands for an impure film)", "375 to 425 °C": "the cycles deposit an excess of the co-reactant's metal, with solid C favoured; the precursor by itself deposits more if its residues can form Ni3C (which is unstable to its elements at 300 °C, and so stands for an impure film)", "450 °C": "the cycles deposit an excess of the co-reactant's metal, off the film's composition, with solid C favoured; the precursor by itself deposits more if its residues can form Ni3C (which is unstable to its elements at 300 °C, and so stands for an impure film)", "475 to 650 °C": "the cycles deposit an excess of the co-reactant's metal, off the film's composition; a dose converts or removes nearly all of the main solid within reach, so the amounts may depend on that assumed depth; the precursor by itself deposits more if its residues can form Ni3C (which is unstable to its elements at 300 °C, and so stands for an impure film)"}, "°C": [100, 150, 200, 250, 300, 350, 400], "Ni in a cycle": [0, 0, 0.12, 1.2, 3.4, 0.084, 0.019], "Al in a cycle": [0.0072, 0.055, 1.9, 20, 82, 86, 150], "Ni from the precursor alone, with no sink for its carbon": [0, 0, 0.068, 0.86, 0.36, 0.23, 0.13], "the same if its residues can form solids": [0, 0, 0.068, 0.86, 0.36, 1.4, 13], "Ni from the precursor alone, if its residues can form solids, and its carbon graphite, with no barrier": [0, 0, 0.068, 1.1, 1.1, 7.3, 21], "atoms from Al(N(CH3)2)3 alone, in one dose after a long exposure of the clean face": [0, 0.03, 0.06, 0.024, 0, 0, 0], "still_changing_in_the_last_cycle": "375 °C", "where_the_layer_swings_from_cycle_to_cycle_so_that_the_last_ones'_mean_is_given": "350 °C", "C left in broken ligands by its first dose": [0.25, 0.44, 0.8, 0.52, 0.2, 0.77, 0.74], "at_175_°C_where_the_cycles_give_no_growth": {"left_on_each_nm2": {"Al*": 13, "Al(N(CH3)2)*": 4.3, "Ni(EtCp)*": 2.3}, "most_limiting_step": "Ni(cyclo[C(CHCH3)CHCHCHCH])* → Ni* + cyclo[C(CHCH3)CHCHCHCH]*, in the dose and purge of Al(N(CH3)2)3. Its barrier on the bare face is 1.35 eV. Made ten times faster both ways, it raises the growth a few cycles later from 0.015 to 0.083, the most of 39 tried that pile up no residue. Over the last 20 of 200 more cycles the mean growth is 0.08 with that haste, and 0.015 without. It makes a bare adatom, which real growth may not need."}}, "r²SCAN+rVV10": {"outcomes": {"50 to 225 °C": "no growth of NiAl, with solid AlN favoured", "250 to 325 °C": "the cycles deposit an excess of the co-reactant's metal, with solid AlN favoured", "350 to 400 °C": "the cycles deposit an excess of the co-reactant's metal, with solid Al4C3 favoured", "425 to 450 °C": "the cycles deposit an excess of the co-reactant's metal, with solid C favoured", "475 °C": "self-limited growth, off the film's composition, with solid C favoured", "500 °C": "self-limited growth, off the film's composition", "525 °C": "self-limited growth, off the film's composition; the precursor by itself deposits more if its residues can form Ni3C (which is unstable to its elements at 300 °C, and so stands for an impure film)", "550 to 650 °C": "the cycles deposit an excess of the co-reactant's metal, off the film's composition; the precursor by itself deposits more if its residues can form Ni3C (which is unstable to its elements at 300 °C, and so stands for an impure film)"}, "°C": [100, 150, 200, 250, 300, 350, 400], "Ni in a cycle": [0, 0, 0.0073, 0.088, 0.025, 0.0058, 0], "Al in a cycle": [0, 0, 0.29, 1.7, 4.6, 12, 16], "Ni from the precursor alone, with no sink for its carbon": [0, 0, 0, 0.026, 0.0096, 0.023, 0.023], "Ni from the precursor alone, if its residues can form solids, and its carbon graphite, with no barrier": [0, 0, 0, 0.028, 0.025, 0.23, 1.1], "C left in broken ligands by its first dose": [4.5, 4.2, 3.8, 3.1, 3.4, 3.9, 2.5], "at_225_°C_where_the_cycles_give_no_growth": {"left_on_each_nm2": {"Al*": 13, "Al(N(CH3)2)*": 3.6, "Ni(EtCp)*": 1.1, "NH*": 0.43}, "most_limiting_step": "Ni(cyclo[C(CHCH3)CHCHCHCH])* → Ni* + cyclo[C(CHCH3)CHCHCHCH]*, in the dose and purge of Al(N(CH3)2)3. Its barrier on the bare face is 1.43 eV. Made ten times faster both ways, it raises the growth a few cycles later from 0.055 to 0.2, the most of 59 tried that pile up no residue. Over the last 20 of 200 more cycles the mean growth is 0.16 with that haste, and 0.055 without. It makes a bare adatom, which real growth may not need."}}, "optB88-vdW": {"outcomes": {"50 °C": "no growth of NiAl", "75 to 200 °C": "no growth of NiAl, with solid AlN favoured", "225 to 300 °C": "unlimited growth, off the film's composition, with solid AlN favoured", "325 °C": "unlimited growth, off the film's composition, with solid AlN favoured; the precursor by itself deposits more if its residues can form Ni3C (which is unstable to its elements at 300 °C, and so stands for an impure film)", "350 °C": "unlimited growth, off the film's composition, with solid Al4C3 favoured; the precursor by itself deposits more if its residues can form Ni3C (which is unstable to its elements at 300 °C, and so stands for an impure film)", "375 to 400 °C": "the cycles deposit an excess of the co-reactant's metal, with solid Al4C3 favoured; the precursor by itself deposits more if its residues can form Ni3C (which is unstable to its elements at 300 °C, and so stands for an impure film)", "425 °C": "the cycles deposit an excess of the co-reactant's metal, with solid C favoured; the precursor by itself deposits more if its residues can form Ni3C (which is unstable to its elements at 300 °C, and so stands for an impure film)", "450 °C": "unlimited growth, off the film's composition, with solid C favoured; the precursor by itself deposits more if its residues can form Ni3C (which is unstable to its elements at 300 °C, and so stands for an impure film)", "475 to 550 °C": "unlimited growth, off the film's composition; a dose converts or removes nearly all of the main solid within reach, so the amounts may depend on that assumed depth; the precursor by itself deposits more if its residues can form Ni3C (which is unstable to its elements at 300 °C, and so stands for an impure film)", "575 to 650 °C": "unlimited growth, off the film's composition; a dose converts or removes nearly all of the main solid within reach, so the amounts may depend on that assumed depth; the co-reactant by itself, from the clean face, goes on depositing its own metal; the precursor by itself deposits more if its residues can form Ni3C (which is unstable to its elements at 300 °C, and so stands for an impure film)"}, "°C": [100, 150, 200, 250, 300, 350, 400], "Ni in a cycle": [0, 0, 0.021, 0.73, 1.9, 0.18, 0.046], "Al in a cycle": [0, 0, 0.16, 3.9, 14, 17, 41], "Ni from the precursor alone, with no sink for its carbon": [0, 0, 0.015, 0.49, 2.9, 1.2, 4.0], "the same if its residues can form solids": [0, 0, 0.015, 0.49, 3.0, 6.4, 38], "Ni from the precursor alone, if its residues can form solids, and its carbon graphite, with no barrier": [0, 0, 0.015, 0.49, 3.0, 7.4, 37], "still_changing_in_the_last_cycle": "175 °C", "C left in broken ligands by its first dose": [0.025, 0.15, 0.71, 1.3, 0.01, 0.053, 0.19], "at_200_°C_where_the_cycles_give_no_growth": {"left_on_each_nm2": {"Al*": 13, "Al(N(CH3)2)*": 4.3, "Ni(EtCp)*": 2.2, "C2*": 0.3}, "most_limiting_step": "Ni(cyclo[C(CHCH3)CHCHCHCH])* → Ni* + cyclo[C(CHCH3)CHCHCHCH]*, in the dose and purge of Al(N(CH3)2)3. Its barrier on the bare face is 1.43 eV. Made ten times faster both ways, it raises the growth a few cycles later from 0.021 to 0.13, the most of 42 tried that pile up no residue. Over the last 20 of 200 more cycles the mean growth is 0.1 with that haste, and 0.021 without. It makes a bare adatom, which real growth may not need."}}, "RPBE": {"outcomes": {"50 to 175 °C": "no growth of NiAl", "200 to 225 °C": "no growth of NiAl, with solid C favoured", "250 to 275 °C": "no growth of NiAl, with solid AlN favoured", "300 to 325 °C": "no growth of NiAl, with solid C favoured", "350 to 450 °C": "no growth of NiAl", "475 to 525 °C": "no growth of NiAl; the co-reactant by itself, from the clean face, goes on depositing its own metal", "550 to 650 °C": "the cycles deposit an excess of the co-reactant's metal; the co-reactant by itself, from the clean face, goes on depositing its own metal"}, "°C": [100, 150, 200, 250, 300, 350, 400], "Ni in a cycle": [0, 0, 0, 0, 0, 0, 0], "Al in a cycle": [0, 0, 0, 0, 0, 0, 0], "Ni from the precursor alone, with no sink for its carbon": [0, 0, 0, 0, 0, 0, 0], "Ni from the precursor alone, if its residues can form solids, and its carbon graphite, with no barrier": [0, 0, 0, 0, 0, 0, 0], "still_changing_in_the_last_cycle": "475 °C", "C left in broken ligands by its first dose": [0, 0, 0, 0, 0, 0, 0], "at_400_°C_where_the_cycles_give_no_growth": {"left_on_each_nm2": {"Al*": 4.9, "Al(N(CH3)2)*": 0.053}}}, "rev-vdW-DF2, if every adsorbate crowds every other": {"50 °C": "no growth of NiAl", "75 to 200 °C": "no growth of NiAl, with solid C favoured", "225 to 250 °C": "unlimited growth, with solid C favoured", "275 °C": "unlimited growth, off the film's composition, with solid C favoured", "300 °C": "growth, off the film's composition; the deposit rises steeply with a longer dose of Ni(EtCp)2, to several layers", "325 °C": "growth, off the film's composition; the deposit rises steeply with a longer dose of Ni(EtCp)2, to several layers; the precursor by itself deposits more if its residues can form Ni3C (which is unstable to its elements at 300 °C, and so stands for an impure film)", "350 to 650 °C": "no growth of NiAl; the precursor by itself deposits more if its residues can form Ni3C (which is unstable to its elements at 300 °C, and so stands for an impure film)"}}, "one_simulated_cycle": {"about": "Cycle 40 of rev-vdW-DF2's simulation at 225 °C, on each nm². Only the largest amounts are given.", "doses": [{"dose": "Ni(EtCp)2", "gases_given_off_less_taken_up": {"Ni(EtCp)2(g)": -0.58, "H2(g)": 0.47, "cyclo[C(CHCH3)CHCHCHCH](g)": 0.45, "HCN(g)": 0.091, "Al(EtCp)(g)": 0.021, "CH3NCH2(g)": 0.0094}, "left_after_its_purge": {"Al*": 13, "Al(N(CH3)2)*": 3.8, "Ni(EtCp)*": 0.95, "C2*": 0.89, "Al(EtCp)*": 0.34, "CCHCHCC*": 0.16}, "change_in_solids": {"Al(s)": -0.93, "NiAl3(s)": 0.21}}, {"dose": "Al(N(CH3)2)3", "gases_given_off_less_taken_up": {"CH3NCH2(g)": 19, "H2(g)": 16, "Al(N(CH3)2)3(g)": -7.8, "HCN(g)": 3.0, "AlH(N(CH3)2)2(g)": 0.94, "Al(EtCp)(g)": 0.34, "HN(CH3)2(g)": 0.28}, "left_after_its_purge": {"Al*": 13, "Al(N(CH3)2)*": 4.4, "C2*": 2.1, "Ni(EtCp)*": 0.75, "CCHCHCC*": 0.22, "CCCHCHCC*": 0.082}, "change_in_solids": {"Al(s)": 6.0, "NiAl3(s)": 0.22}}, {"dose": "H2", "gases_given_off_less_taken_up": {"H2(g)": -2.8, "C2H4(g)": 1.1, "HN(CH3)2(g)": 0.37, "cyclo[C(CHCH3)CHCHCHCH](g)": 0.22, "CH3NCH2(g)": 0.13, "CH4(g)": 0.12, "HCN(g)": 0.033}, "left_after_its_purge": {"Al*": 13, "Al(N(CH3)2)*": 3.9, "C2*": 0.89, "Ni(EtCp)*": 0.64, "CCHCHCC*": 0.19, "Ni(cyclo[C(CHCH3)CHCHCHCH])*": 0.058}, "change_in_solids": {"Al(s)": 0.16, "NiAl3(s)": 0.12}}]}, "simulated_window_up_to_400_°C": {"rev-vdW-DF2": "none", "r²SCAN+rVV10": "none", "optB88-vdW": "none", "RPBE": "none", "agreement": "No functional has one.", "rev-vdW-DF2, if every adsorbate crowds every other": "none"}}